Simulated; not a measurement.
{"formula": "PtCuAg", "space_group": "I4mm", "property": "relaxed structure and formation energy", "method": {"name": "r²SCAN", "program": "our DFT code", "known_error": "On alloys and other crystals with few anions or none in our tests, it missed measured formation enthalpies by 0.05 eV per atom and volumes by 1.5% on average. Its competing phases and elements may have used any of our builds. Put on one zero, their energies agreed within 0.13 meV per atom in nine of ten, but about one magnetic run in fifty ended in another state."}, "notes": ["A learned potential took the relaxation's first steps, and DFT finished it. No distortion of lower symmetry was looked for, except any that an order of spins or orbitals brings, so the crystal may be unstable against one.", "The values with spin–orbit coupling rest on a further run, with no atom moved. All the others leave it out. In our tests on six compounds, our DFT code and VASP differed by 0.01 eV per atom on average in the coupling's effect on the formation energy.", "The hull is built from a list of measured and predicted phases of these elements, in the same method. Most of those were relaxed by a learned potential and then loosely by DFT, which in a few left the potential's cell as it was.", "In our tests the cohesive energies of 22 transition metals missed by 0.4 eV per atom on average, and a compound carries its elements' errors in proportion.", "The states at the Fermi level are averaged over about 0.1 eV.", "The formation energy is relative to fcc Pt, fcc Cu and fcc Ag.", "Our list of phases has no other structure of this formula, so none was compared."], "values": {"formation_energy_eV_per_atom": -0.049, "energy_above_hull_meV_per_atom": 74, "cohesive_energy_eV_per_atom": 4.2, "band_gap_eV": 0.0, "states_at_fermi_level_per_eV_per_atom": 0.35, "unenhanced_sommerfeld_coefficient_mJ_per_K2_per_mol_of_atoms": 0.83, "density_g_per_cm3": 13.88, "volume_Å3_per_atom": 14.62, "magnetic_order": "none", "formation_energy_with_spin_orbit_eV_per_atom": -0.035, "band_gap_with_spin_orbit_eV": 0.0, "states_at_fermi_level_with_spin_orbit_per_eV_per_atom": 0.38, "dimensions_of_bonding": 3, "is_polar": true, "nearest_neighbours_Å": {"Pt–Cu": 2.59, "Cu–Ag": 2.7}, "neighbours": {"Pt": "4 Cu at 2.59 Å, 4 Pt at 2.81 Å and 4 Ag at 2.86 Å [cuboctahedron]", "Cu": "4 Pt at 2.59 Å, 4 Ag at 2.70 Å and 4 Cu at 2.81 Å [cuboctahedron]", "Ag": "4 Cu at 2.70 Å, 4 Ag at 2.81 Å and 4 Pt at 2.86 Å [cuboctahedron]"}, "lowest_mixture_of_other_formulas": [{"formula": "PtCu", "space_group": "R-3m", "share_of_atoms": 0.667, "formation_energy_eV_per_atom": -0.184, "structure_is_from": "the Materials Project"}, {"formula": "Ag", "share_of_atoms": 0.333}], "energy_above_that_mixture_meV_per_atom": 74}, "structure": {"cell": {"a": 2.811, "c": 11.101}, "sites": [["Pt", "2a", 0, 0, 0], ["Cu", "2a", 0, 0, 0.3499], ["Ag", "2a", 0, 0, 0.6858]], "relaxed_in": "r²SCAN", "before_relaxation": {"source": "a calculated one from the Alexandria database", "space_group": "I4mm", "cell": {"a": 2.854, "c": 11.158}, "sites": [["Pt", "2a", 0, 0, 0], ["Cu", "2a", 0, 0, 0.3502], ["Ag", "2a", 0, 0, 0.6851]]}}, "notes_on_the_results": {"notes": ["No lower state came from starting with parallel spins."]}, "run_times": {"relaxation_and_ground_state": ["The learned potential PET-MAD, first guess at the structure, which DFT may not use (3 atoms): 11 s on 4 vCPUs (AMD EPYC).", "Our DFT code, r²SCAN single point, 4 runs (3 atoms): from 9 s (243 k-points, spin-polarised) to 13 s (800 k-points, spin-polarised, light settings) on 4 vCPUs (Intel Xeon), summing to 43 s.", "Our DFT code, r²SCAN relaxation (3 atoms, 1,125 k-points, 5 steps): 17 s on 4 vCPUs (Intel Xeon).", "Our DFT code, r²SCAN relaxation (3 atoms, 4,608 k-points, 6 steps): 15 s on 16 vCPUs (Intel Xeon).", "Our DFT code, r²SCAN single point with band energies (3 atoms, 1,125 k-points, bands at 387 k-points): 19 s on 4 vCPUs (Intel Xeon).", "Our DFT code, r²SCAN single point with density of states (3 atoms, 3,087 k-points): 32 s on 4 vCPUs (Intel Xeon).", "Our DFT code, r²SCAN+SOC single point with density of states (3 atoms, 3,087 k-points): 24 s on 16 vCPUs (Intel Xeon).", "Together these used 19 vCPU-minutes."]}}